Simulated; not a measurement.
{"formula": "Ba3Au8Ga3", "space_group": "C2/m", "property": "electric field gradients and quadrupole couplings", "method": {"name": "r²SCAN", "program": "dft", "known_error": "These runs use's own PAW data, which differ from the ground state's."}, "notes": ["The gradients are for atoms at rest. Vzz is the tensor's principal value of largest size. A coupling is the size of eQVzz/h, for the isotope's tabulated quadrupole moment Q (Stone, IAEA, INDC(NDS)-0833, 2021). A site's number counts its element's sites in the structure's order.", "Spin–orbit coupling is left out, which can move the gradients at and beside Au. In our tests it moved some heavy elements' by next to nothing, and Bi's in Bi₂Se₃ by over half."], "caution": "Some of these results are doubtful; see the notes after them.", "values": {"sites": {"Ba1": {"Vzz_1e21_V_per_m2": -5.98, "asymmetry": 0.65, "isotope": "137Ba", "quadrupole_coupling_size_MHz": 34.1, "highest_NQR_line_MHz": 18.3}, "Ba2": {"Vzz_1e21_V_per_m2": -2.15, "asymmetry": 0.15, "isotope": "137Ba", "quadrupole_coupling_size_MHz": 12.3, "highest_NQR_line_MHz": 6.17}, "Au1": {"Vzz_1e21_V_per_m2": 27.0, "asymmetry": 0.2, "Vzz_axis": "at 85° to its shortest bond (to Ga)", "isotope": "197Au", "quadrupole_coupling_size_MHz": 357, "highest_NQR_line_MHz": 180}, "Au2": {"Vzz_1e21_V_per_m2": 26.0, "asymmetry": 0.49, "Vzz_axis": "at 69° to its shortest bond (to Ga)", "isotope": "197Au", "quadrupole_coupling_size_MHz": 344, "highest_NQR_line_MHz": 179}, "Au3": {"Vzz_1e21_V_per_m2": 34.1, "asymmetry": 0.76, "Vzz_axis": "at 83° to its shortest bond (to Ga)", "isotope": "197Au", "quadrupole_coupling_size_MHz": 451, "highest_NQR_line_MHz": 246}, "Au4": {"Vzz_1e21_V_per_m2": 18.2, "asymmetry": 0.07, "Vzz_axis": "at 66° to its shortest bond (to Ga)", "isotope": "197Au", "quadrupole_coupling_size_MHz": 240, "highest_NQR_line_MHz": 120}, "Ga1": {"Vzz_1e21_V_per_m2": -7.29, "asymmetry": 0.16, "isotope": "69Ga", "quadrupole_coupling_size_MHz": 30.1, "highest_NQR_line_MHz": 15.1}, "Ga2": {"Vzz_1e21_V_per_m2": -3.79, "asymmetry": 0.69, "isotope": "69Ga", "quadrupole_coupling_size_MHz": 15.7, "highest_NQR_line_MHz": 8.43}}}, "structure": {"cell": {"a": 17.297, "b": 4.577, "c": 9.616, "beta": 119.75}, "sites": [["Ba", "2a", 0, 0, 0], ["Ba", "4i", 0.2964, 0, 0.3412], ["Au", "4i", 0.1019, 0, 0.3808], ["Au", "4i", 0.1433, 0, 0.8556], ["Au", "4i", 0.3614, 0, 0.7573], ["Au", "4i", 0.4767, 0, 0.2911], ["Ga", "2c", 0, 0, 0.5], ["Ga", "4i", 0.3229, 0, 0.9903]], "relaxed_in": "r²SCAN", "starting_structure": "a calculated one from the Alexandria database"}, "ground_state": {"method": "r²SCAN", "program": "dft", "energy_above_hull_meV_per_atom": 62, "magnetic_order": "none"}, "notes_on_the_results": {"notes": ["By Löwdin's projections in the DFT code, Au1's d orbitals hold 9.68 electrons, and dxy + dx²−y² − (dxz + dyz)/2 − dz² is −0.03, with z along the axis of Vzz; Au2's d orbitals hold 9.63 electrons, and dxy + dx²−y² − (dxz + dyz)/2 − dz² is −0.04, with z along the axis of Vzz; Au3's d orbitals hold 9.69 electrons, and dxy + dx²−y² − (dxz + dyz)/2 − dz² is −0.02, with z along the axis of Vzz. These counts move charge from anions to cations, so they compare only between sites with like neighbours, and to about 0.03 electron. A positive imbalance makes Vzz more positive, but uneven p orbitals, which aren't counted, often outweigh it.", "The gradient at Au1, Au2, Au3 and Au4 is less sure than the known error says. Those of linear gold(I) were 11 to 38% too small, and those of square-planar gold(III) up to 1.9 mm/s off, most of all where the measured one is near zero.", "At Ba1, Ba2, Ga1 and Ga2, a coarser mesh of k-points may change the gradient by up to a quarter, or by 0.04 × 10²¹ V/m² where it is small."]}, "run_times": {"this_property": ["r²SCAN single point with electric field gradients (14 atoms, 675 k-points): 48 s on 16 vCPUs (Intel Xeon).", "r²SCAN single point with electric field gradients on a coarser k-mesh as a check (14 atoms, 288 k-points): 88 s on 4 vCPUs (Intel Xeon).", "r²SCAN single point (14 atoms, 288 k-points): 43 s on 16 vCPUs (Intel Xeon).", "Together these used 30 vCPU-minutes."]}}